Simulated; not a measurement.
{"formula": "C12H6CdF2N2O4", "space_group": "C2/c", "property": "lattice thermal conductivity", "of": {"temperature_K": 600}, "method": {"name": "the phonons' Boltzmann equation by relaxation times, with three-phonon and isotope scattering, and wave-like tunnelling between branches, on forces from r²SCAN+rVV10", "program": "The DFT code and phono3py 4.13, with our own scripts for the force constants", "known_error": "In our tests near 300 K, some in PBEsol, crystals that were too anharmonic for this method or had imaginary modes came out at 0.3 to 4 times the measured value."}, "notes": ["Hydrogen's zero-point motion is large, and its effect on the force constants is left out.", "Wavevectors q are in the reciprocal axes of the conventional cell.", "The remaining notes are on the crystal's structure and ground state.", "The gap in r²SCAN+rVV10 is typically 20 to 30% too narrow, by our tests."], "caution": "Some of these results are doubtful; see the notes after them.", "structure": {"cell": {"a": 15.436, "b": 8.764, "c": 8.989, "beta": 114.13}, "sites": [["Cd", "4e", 0, 0.118, 0.25], ["C", "8f", 0.0718, 0.3129, 0.0118], ["C", "8f", 0.1343, 0.3864, 0.9611], ["C", "8f", 0.1412, 0.1213, 0.6558], ["C", "8f", 0.1915, 0.2829, 0.2677], ["C", "8f", 0.2278, 0.4103, 0.0649], ["C", "8f", 0.2428, 0.1427, 0.7759], ["O", "8f", 0.0831, 0.0817, 0.713], ["O", "8f", 0.1228, 0.1486, 0.508], ["N", "8f", 0.1009, 0.2614, 0.1644], ["H", "8f", -0.0008, 0.292, 0.9282], ["H", "8f", 0.2109, 0.2384, 0.3889], ["H", "8f", 0.2226, 0.0333, 0.9744], ["F", "8f", 0.1028, 0.4316, 0.8051]], "relaxed_in": "r²SCAN+rVV10", "starting_structure": "a measured one from the Crystallography Open Database"}, "values": {"conductivity_W_per_m_K": null}, "ground_state": {"method": "r²SCAN+rVV10", "program": "dft", "energy_above_hull_meV_per_atom": 282, "magnetic_order": "none"}, "notes_on_the_results": {"notes": ["The conductivity isn't settled, since the fitted force constants give imaginary phonons, among them one of 6i cm⁻¹ at q = (0, 1/5, 0) (in the Brillouin zone of C2/c), with 36% of its kinetic energy on C, 27% on Cd, 15% on O and 13% on F, which may be the fit's error or a real instability.", "With the imaginary modes simply left out, phono3py gives 1.2 W/(m K) at 600 K, as a mean over directions, with principal values from 0.64 to 1.7. That is by relaxation times and tunnelling, and without four-phonon scattering. It may be far off, and counts as no value. In our test in DFT, five real crystals with modes of up to 110i cm⁻¹ came out at 0.3 to 1.9 times their measured conductivities.", "Its harmonic spectrum, by frozen waves, leaves it unsettled whether any mode is imaginary. The lowest came out at 4i cm⁻¹ at q = (0, 0, 1/6).", "The remaining notes are on the crystal's structure and ground state.", "Its volume ends 6% smaller and its cell's b ends 7% shorter than in the measured structure from which it began."]}, "run_times": {"this_property": ["Drawing of randomly displaced supercells: 12 s on 4 vCPUs (Intel Xeon).", "r²SCAN+rVV10 single point, 74 runs: from 7 s (162 atoms, 2 k-points) to 34 s (270 atoms, 4 k-points) on 16 vCPUs (AMD EPYC), summing to 21 min.", "r²SCAN DFPT permittivity and Born charges with their ground state (54 atoms, 3×3×3 k-mesh, further k-points of its own for the field's response): 24 s on 16 vCPUs (AMD EPYC).", "phono3py, harmonic phonons, after a fit of force constants to given forces (54 atoms, 150 q-points): 29 min on 16 vCPUs (AMD EPYC).", "phono3py, phonon Boltzmann transport by relaxation times with three-phonon scattering, after a fit of force constants to given forces (54 atoms, 150 q-points): 40 min on 16 vCPUs (AMD EPYC).", "Together these used 24 vCPU-hours."]}}